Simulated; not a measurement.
{"formula": "Ca5Bi3O", "space_group": "I4/mcm", "property": "surface energy and work function", "of": {"face": "(1 0 0)", "termination": "Ca2Bi, with CaBiO at 1.22 Å beneath it as cut"}, "method": {"name": "r²SCAN+rVV10 on a slab", "program": "dft", "known_error": "In our r²SCAN tests, work functions were 0.2 eV too low on average and up to 0.7 (37 faces of 16 crystals), and five elements' mean surface energies within 21% of measurement; compounds' are untested."}, "notes": ["The surface stress is rough: in our test on one face of a metal, it went from 0.8 to 1.9 N/m with the mesh and the thickness.", "The cut breaks 16.5 Ca–Bi (3.18 to 3.49 Å) and 9.9 Ca–Ca (3.73 to 3.90 Å) bonds per nm², for the two new faces together.", "The slab is bare and stoichiometric. A learned potential (PET-OMat) chose its cut and starting positions, from which r²SCAN+rVV10 relaxed it. A reconstruction may have been missed, and no other thickness was tried.", "The values leave out spin–orbit coupling."], "values": {"surface_energy_J_per_m2": 0.71, "work_function_eV": 2.69, "tensile_surface_stress_averaged_over_directions_N_per_m": 0.5, "outer_atoms_move_out_from_slab_middle_A": {"Ca": -0.15, "Bi": 0.16}}, "structure": {"cell": {"a": 8.345, "c": 14.527}, "sites": [["Ca", "4c", 0, 0, 0], ["Ca", "16l", 0.1451, 0.6451, 0.154], ["Bi", "4a", 0, 0, 0.25], ["Bi", "8h", 0.3509, 0.8509, 0], ["O", "4b", 0, 0.5, 0.25]], "relaxed_in": "r²SCAN+rVV10", "starting_structure": "a calculated one from the Alexandria database", "slab": {"atoms": 54, "thickness_A": 12.5, "surface_cell": {"a": 8.34, "b": 14.53, "gamma": 90.0}}}, "ground_state": {"method": "r²SCAN+rVV10", "program": "dft", "energy_above_hull_meV_per_atom": 19, "magnetic_order": "none"}, "run_times": {"this_property": ["The learned potential PET-OMat, first guess at the structure, which DFT may not use (18 atoms): 7 s on 4 vCPUs (Intel Xeon).", "The learned potential PET-OMat, screening and relaxations of candidate slabs, 3 runs (at most 112 atoms): from 43 s (1 face) to 5.0 min (13 faces) on 16 vCPUs, summing to 7.2 min.", "r²SCAN+rVV10 relaxation in a fixed cell, 4 runs (cell with vacuum): from 57 s (54 atoms, 15 k-points, 5 steps) to 3.5 min (72 atoms, 12 k-points, 12 steps) on 16 vCPUs, summing to 7.7 min.", "r²SCAN+rVV10 single point, 2 runs: 5.9 min (18 atoms, 448 k-points) and 6.3 min (54 atoms, 28 k-points, cell with vacuum) on 4 vCPUs (Intel Xeon).", "r²SCAN+rVV10 single point, 4 runs: from 38 s (36 atoms, 49 k-points, cell with vacuum) to 5.2 min (72 atoms, 24 k-points, cell with vacuum) on 16 vCPUs, summing to 9.8 min.", "r²SCAN+rVV10 single point (36 atoms, 216 k-points): 7 s on one H100 GPU.", "r²SCAN+rVV10 single point with band energies (72 atoms, 24 k-points, bands at 14 k-points, cell with vacuum): 13 min on 16 vCPUs (Intel Xeon).", "Together these used 11 vCPU-hours and 7 s of an H100.", "These runs were for 4 cuts of its faces together."]}}